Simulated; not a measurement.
{"formula": "SnS", "space_group": "Pnma", "property": "point defect", "of": {"defect": "In on Sn's site"}, "method": {"name": "DD-RSH-CAM supercell at one k-point, with the atoms held where r²SCAN+rVV10 left them after a search in PBEsol, and corrected for its size", "program": "VASP 6.6.1, with our DFT code for the band gap and the permittivities, our DFT code for the step to the valence-band top, and pydefect 0.10.1 for the correction", "known_error": "Seventeen donors' levels were 0.19 eV from measured ones on average, but the six deeper than 0.1 eV were 0.4 off and the worst 1.7. Any check of this hybrid's levels against measurement, here or in the notes, used r²SCAN's step from the supercell's highest filled level to the valence-band top. None was repeated with the hybrid's own step, which is used here. That step is calculated in our DFT code, and is taken to be the same in VASP. At its one k-point the perfect supercell has relaxed to a structure that differs by 0.10 Å (root mean square) from the crystal's own cell. The band edges are that cell's, and the supercell's may differ, so the levels' places in the gap are less sure."}, "notes": ["Charges from +1 to −1 were calculated, in a supercell of 48 atoms whose images lie 9.7 Å apart. There, at one mean-value k-point, away from Γ, VASP relaxed seven defect structures with PBEsol, and then, with r²SCAN+rVV10, the best at each charge that the defect held. A relaxation stops, often at its first step in the second functional, once it is predicted to gain under 4 meV more in the first or 8 meV in the second, and that gain is counted. One that runs out of steps may have up to 50 meV left. The size correction (after Kumagai and Oba) uses a static permittivity of 23 to 33 by axis.", "Only the nearest neighbours are listed, so longer bonds may be left out."], "caution": "Some of these results are doubtful; see the notes after them.", "structure": {"cell": {"a": 11.176, "b": 3.956, "c": 4.444}, "sites": [["Sn", "4c", 0.1186, 0.25, 0.1289], ["S", "4c", 0.3501, 0.25, 0.0154]], "relaxed_in": "r²SCAN+rVV10", "starting_structure": "a measured one from the Crystallography Open Database"}, "values": {"host_band_gap_eV": 1.08, "stable_charges": [1, 0, -1], "transition_levels": [{"charges": "+1/0", "above_valence_band_eV": 0.16, "below_conduction_band_eV": 0.92}, {"charges": "0/-1", "above_valence_band_eV": 0.29, "below_conduction_band_eV": 0.79}]}, "ground_state": {"method": "r²SCAN+rVV10", "program": "our DFT code", "energy_above_hull_meV_per_atom": 0, "magnetic_order": "none"}, "notes_on_the_results": {"notes": ["VASP then ran DD-RSH-CAM on three of the defect's structures and on the perfect cell, with the atoms held. Those are the states that were stable in r²SCAN or might become so, and the hybrid hasn't tested any other charge. The valence-band top is the perfect cell's highest level, moved by DD-RSH-CAM's own step from its k-point to the true top, and the gap of 1.1 eV is DD-RSH-CAM's by our DFT code. These values leave out spin–orbit coupling, which narrows the ground state's gap by 0.02 eV. The step from the perfect cell's highest filled level to the valence-band top is 0.44 eV, by two DD-RSH-CAM runs in our DFT code on r²SCAN+rVV10's structures: the perfect supercell at its one k-point, and the crystal's own cell on a k-mesh. Having only one k-point shifts that level, usually downwards through the exact exchange, and counting the step from it cancels that error. DD-RSH-CAM's share of exact exchange falls from 100% at short range to 8% at long range, which is the inverse of the crystal's electronic permittivity, and is half way between at 0.4 Å.", "As the Fermi level rises through the gap, the defect's charge goes from +1 to 0, then −1. (+1/0) lies 0.16 eV above the valence-band top and 0.92 eV below the conduction-band bottom. (0/−1) lies 0.29 eV above the valence-band top and 0.79 eV below the conduction-band bottom.", "Counting from the valence-band top, the study from r²SCAN+rVV10's energies, in HSE06's gap of 1.2 eV, has (+1/0) at 0.14 eV; (0/−1) at 0.32 eV. That puts (+1/0) 1.04 eV and (0/−1) 0.86 eV below HSE06's conduction-band bottom.", "At a charge of −1, it has 6 S at 2.81 to 3.32 Å and 1 Sn at 3.42 Å, where Sn had 6 S at 2.64 to 3.39 Å and 1 Sn at 3.50 Å. At a charge of 0, with one unpaired electron and 42% of the atoms' spin on one In, it has 3 S at 2.62 to 2.66 Å, where Sn had 3 S at 2.64 Å. At a charge of +1, it has 5 S at 2.51 to 3.06 Å, where Sn had 3 S at 2.64 Å, and lies 0.4 Å off the site.", "The charge 0 is stable by only 0.06 eV, which is within this method's error, so it may not be stable at all.", "The remaining notes are on the crystal's structure and ground state.", "At its size, the gap in r²SCAN+rVV10 is typically 20 to 40% too narrow, by our tests, and can be under half the real one."]}, "run_times": {"this_property": ["Our DFT code, r²SCAN DFPT permittivity and Born charges with their ground state (8 atoms, 120 k-points, 360-point k-mesh for the density and further k-points of its own for the field's response): 61 s on 16 vCPUs (AMD EPYC).", "Our DFT code, RPA@r²SCAN dielectric matrix at one q-point with its ground state (8 atoms, 4 k-points, 820 empty bands, 150 eV screening cutoff): 17 s on 16 vCPUs (AMD EPYC).", "Our DFT code, DD-RSH-CAM single point (8 atoms, 72 k-points): 44 s on 16 vCPUs (AMD EPYC).", "Our DFT code, DD-RSH-CAM's screened stand-in single point with band energies (8 atoms, 72 k-points, bands at 8 k-points): 2.0 min on 16 vCPUs (AMD EPYC).", "Our DFT code, r²SCAN single point, 2 runs (8 atoms): 4 s (50 k-points) and 9 s (210 k-points) on 4 vCPUs (Intel Xeon 6975P-C).", "Our DFT code, r²SCAN single point with band energies, 5 runs (8 atoms): from 5 s (50 k-points, bands at 6 k-points) to 11 s (50 k-points, bands at 35 k-points) on 4 vCPUs, summing to 38 s.", "Our DFT code, HSE06 single point with band energies (8 atoms, 72 k-points, bands at 8 k-points): 2.0 min on 16 vCPUs (AMD EPYC).", "Our DFT code, r²SCAN DFPT Γ-point phonons, permittivity and Born charges with their ground state (8 atoms, 120 k-points, 360-point k-mesh for the density and further k-points of its own for the field's response): 6.5 min on 4 vCPUs (Intel Xeon Platinum 8488C).", "pydefect, finite-size charge corrections, 8 runs: 2 to 3 s each on 4 vCPUs (AMD EPYC), summing to 20 s.", "Our DFT code, DD-RSH-CAM single point of the perfect supercell for the step to the valence-band top (48 atoms, 1 k-point): 10 s on 16 vCPUs (Intel Xeon).", "Our DFT code, DD-RSH-CAM single point with band edges for the step to the valence-band top (8 atoms, 126 k-points): 14 s on 16 vCPUs (Intel Xeon).", "Its runs, timed or not, include those on the perfect crystal, and the semilocal search for the defect's structures."]}}